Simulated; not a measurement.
{"formula": "SrLaAuSi3", "space_group": "Fmmm", "property": "plasma frequency and Fermi velocity", "method": {"name": "r²SCAN", "program": "The DFT code and BoltzTraP2 26.3.1", "known_error": "In our tests on 28 metals, its plasma frequencies missed the measured ones by 13% in the median and were mostly too high, most of all in the magnets Fe and FeSn, at 1.7 and 2.6 times the measured."}, "notes": ["BoltzTraP2 interpolated the bands from 320 irreducible k-points. The sums over the Fermi surface are at 300 K, without spin–orbit coupling. The plasma frequency is Drude's, unscreened. All electrons are taken to have one mean free path λ, which isn't calculated. Correlations that make electrons heavier are left out."], "values": {"plasma_frequency_eV": 2.9, "rms_fermi_velocity_1e5_m_per_s": 4.15, "resistivity_times_mean_free_path_1e-16_ohm_m2": 25.6, "lowest_plasma_frequency_eV": 2.58, "highest_plasma_frequency_eV": 3.42, "resistivity_times_mean_free_path_along_best_axis_1e-16_ohm_m2": 19.2, "resistivity_times_mean_free_path_along_worst_axis_1e-16_ohm_m2": 32.2}, "structure": {"cell": {"a": 8.369, "b": 9.162, "c": 14.414}, "sites": [["Sr", "8h", 0, 0.2484, 0], ["La", "8f", 0.25, 0.25, 0.25], ["Au", "8i", 0, 0, 0.3344], ["Si", "8i", 0, 0, 0.1651], ["Si", "16n", 0.2457, 0, 0.0831]], "relaxed_in": "r²SCAN", "starting_structure": "a calculated one from the Open Quantum Materials Database"}, "ground_state": {"method": "r²SCAN", "program": "dft", "energy_above_hull_meV_per_atom": 36, "magnetic_order": "none"}, "notes_on_the_results": {"notes": ["The plasma frequency is 3.42 eV along a, 2.63 along c and 2.58 along b, with a root mean square of 2.90. On their own k-mesh, these sums have 0.43 states per eV and atom at the Fermi level.", "The resistivity times λ is 19.2 × 10⁻¹⁶ Ω m² along a, 29.7 along c and 32.2 along b, with a harmonic mean of 25.6.", "The remaining notes are on the crystal's structure and ground state.", "Another structure of this formula, one from OQMD in space group Fmmm too but with its atoms arranged differently, lies 36 meV per atom below the crystal."]}, "run_times": {"this_property": ["r²SCAN single point with band energies, 5 runs (12 atoms, 189 k-points): from 9 s (bands at 62 k-points) to 41 s (bands at 320 k-points) on 16 vCPUs, summing to 2.0 min.", "BoltzTraP2, band interpolation and Boltzmann transport, 3 runs (12 atoms, 4 bands): from 2 s (62 irreducible k-points) to 3 s (320 irreducible k-points) on 4 vCPUs (Intel Xeon), summing to 7 s.", "Together these used 33 vCPU-minutes."]}}